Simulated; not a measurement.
{"formula": "Ga0.633Ru0.367As", "space_group": "F-43m", "property": "random alloy", "of": {"alloy": "Ga1-xRuxAs", "x": 0.367}, "method": {"name": "r²SCAN on a special quasirandom cell of 60 atoms, at 0 K and without the entropy of mixing", "program": "The DFT code, and icet 4.0 for the arrangement", "known_error": "We have no test on such alloys, and in our tests on eight alloys of two metals, the mixing energy missed the measured or fitted one by 17 meV per atom on average, and by 48 in Cu–Au."}, "notes": ["The distances are means over each shared site's 4 nearest atoms."], "caution": "Some of these results are doubtful; see the notes after them.", "structure": {"cell": {"a": 5.596}, "sites": [[{"Ga": 0.633, "Ru": 0.367}, "4a", 0, 0, 0], ["As", "4c", 0.25, 0.25, 0.25]], "relaxed_in": "r²SCAN", "starting_structure": "one between the relaxed GaAs and RuAs, both begun in the structure of GaAs, which is a measured one from the Crystallography Open Database"}, "values": {"mixing_energy_meV_per_atom": 118.8, "interaction_parameter_eV_per_shared_site": 1.023, "formation_energy_eV_per_atom": -0.147, "net_spin_moment_μB_per_atom": 0.0, "density_g_per_cm3": 5.92, "volume_Å3_per_atom": 21.9, "volume_above_vegards_law_percent": 0.9, "mean_nearest_neighbour_distances_Å": {"Ga–As": 2.46, "Ru–As": 2.36}}, "ground_state": {"method": "r²SCAN", "program": "dft", "energy_above_hull_meV_per_atom": 303}, "notes_on_the_results": {"notes": ["The cell has no gap in r²SCAN, so HSE06 wasn't run.", "By a learned potential, RuAs would distort in this structure and gain 176 meV per atom. Its energy and volume leave that out, while the alloy's cell was free to distort, so the mixing energy may be too low, and the departure from Vegard's law may be the distortion's.", "Among measured and predicted phases the hull is of GaAs (F-43m), RuAs2 (Pnnm) and RuGa2 (Fddd), and lies 184 meV per atom below the end members in this structure, from which the mixing energy is taken.", "The mixing energy takes the end members on their usual meshes, and would be 119.1 meV per atom with them on the cell's own k-points. In our tests on small cells of metals, the k-points left errors of up to 4 meV per atom in the mixing energy.", "Neither end member was found to have moments, and the cell was started with parallel spins on Ru. Another cell, which was started without spin, gave a mixing energy of 118.8 meV per atom, at x = 0.367. No other start was tried, so a lower state may exist.", "The cell ended with next to no moment.", "The structure is the supercell's average, in GaAs's symmetry, and the atoms lie up to 0.26 Å from its sites. A learned potential took the relaxation's first steps, and DFT finished it.", "The formation energy is relative to α-Ga, hcp Ru and black As (not its usual form)."]}, "run_times": {"this_property": ["r²SCAN single point, 2 runs (2 atoms): 4 s (9×9×9 k-mesh) and 11 s (6×6×6 k-mesh, spin-polarised) on 4 vCPUs (Intel Xeon).", "r²SCAN relaxation (2 atoms, 7×7×7 k-mesh, 4 steps): 10 s on 4 vCPUs (Intel Xeon).", "r²SCAN single point with band energies, 2 runs (2 atoms, 8×8×8 k-mesh): 6 s (bands at 2 k-points) and 14 s (bands at 96 k-points) on 4 vCPUs (Intel Xeon).", "The learned potential PET-MAD, first guess at the structure, which DFT may not use (2 atoms): 10 s on 4 vCPUs (AMD EPYC).", "r²SCAN single point, 11 runs: from 4 s (2 atoms, 11×11×11 k-mesh, light settings) to 49 s (2 atoms, 2,880 k-points) on 4 vCPUs, summing to 2.7 min.", "r²SCAN single point, 2 runs (60 atoms, 96 k-points): 6.8 to 7.4 min each on 16 vCPUs.", "r²SCAN relaxation, 5 runs (2 atoms): from 4 s (1,024 k-points, 2 steps) to 9 s (17×17×17 k-mesh, 4 steps) on 4 vCPUs (AMD EPYC), summing to 33 s.", "r²SCAN relaxation, 3 runs (60 atoms, 36 k-points): from 8.0 min (8 steps) to 15 min (spin-polarised, 6 steps) on 16 vCPUs (Intel Xeon), summing to 33 min.", "r²SCAN single point with band energies (2 atoms, 10×10×10 k-mesh, bands at 177 k-points): 11 s on 4 vCPUs (Intel Xeon).", "The learned potential PET-OMat, relaxations of the shaken end members, with the choice of their supercell (60 atoms): 50 s on 4 vCPUs (Intel Xeon).", "icet and the learned potential PET-OMat, search for a special quasirandom structure, and its relaxation to start DFT from (60 atoms): 57 s on 4 vCPUs (AMD EPYC).", "r²SCAN relaxation, unconverged (60 atoms, 36 k-points, spin-polarised, 6 steps): 15 min on 16 vCPUs (Intel Xeon).", "Together these used 17 vCPU-hours.", "Its runs, timed or not, include those on its pure end members."]}}